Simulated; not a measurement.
{"formula": "Ba2YFe3O8", "space_group": "P4/mmm", "property": "orbital make-up of the electronic states", "method": {"name": "r²SCAN+U (U = 2.5 eV on Fe), with Löwdin's projections of the states", "program": "our DFT code", "known_error": "In our tests on eleven compounds of Cr to Ni, VASP's U, which acts on other orbitals than our DFT code's, gave the d states 1 to 9 points more of the valence edge, in one made the lowest empty state another band's, and moved the d states' centre up by up to 0.4 eV and the anion's p down by up to 0.6 in the five where those were compared, while another choice of orbitals often changes a share by 10 to 60% of itself."}, "notes": ["Our DFT code projects the states on free atoms' orbitals, made orthogonal by Löwdin's method, and our own script averages over energy, so counts and shares are approximate.", "A shell's centre is the mean energy of the middle 80% of its filled states, over all its element's atoms, and its marks are the means around their 10% and 90% points. Its count includes its share of the bonds, so a formally empty shell has one too.", "What a shell has below the lowest energy that is counted, as in the 2s bands of N, O and F, is left out, so its count can be short.", "Energies are from the valence-band top, and states are counted down to −12 eV, or −17 for Ba 5p. A shell may have gaps between its marks, so its centre is a mean and needn't be a level. Weight in a distant band can pull a mark far out, and the centre too.", "The U lowers the filled states of the shell that it acts on and raises the empty ones, so these figures depend on its size.", "The shares of the highest filled and the lowest empty state are means over any states that are degenerate with them. Those within 0.3 eV can differ, since a flatter band nearby can outweigh that state.", "The rest of the states lies in shells that aren't named, such as most elements' outer s, or in no orbital, as between the atoms. Most metals' empty p shells aren't projected on, so their neighbours' counts and shares take in part of that weight.", "The empty d shell of Ba is projected on for the shares, and not for the counts.", "The d shells of Ba and Y are wide enough to take in part of the neighbours' states, so their weight in the filled states can be too high.", "These states are calculated without spin–orbit coupling, which would split Ba 5p.", "The remaining notes are on the crystal's structure and ground state.", "In our tests on oxides, the gap in r²SCAN with a U missed measured ones by 0.5 eV on average, and was about as often too wide as too narrow.", "r²SCAN+U can choose the wrong magnetic order, or give one to a crystal that really has none."], "values": {"filled_shells": {"Ba 5p": {"electrons_per_atom": 5.9, "centre_eV": -11.44, "lower_mark_eV": -11.8, "upper_mark_eV": -9.9}, "Y 4d": {"electrons_per_atom": 1.2, "centre_eV": -4.21, "lower_mark_eV": -6.6, "upper_mark_eV": -2.4}, "Fe 3d": {"electrons_per_atom": 5.7, "centre_eV": -6.19, "lower_mark_eV": -7.4, "upper_mark_eV": -2.3}, "O 2p": {"electrons_per_atom": 5.2, "centre_eV": -3.2, "lower_mark_eV": -6.0, "upper_mark_eV": -1.6}}, "shares_within_0.3_eV_of_the_valence_band_top_percent": {"O 2p": 76, "Fe 3d": 20, "the rest": 4}, "shares_within_0.3_eV_of_the_conduction_band_bottom_percent": {"Fe 3d": 76, "O 2p": 13, "Y 4d": 5, "Ba 5d": 1, "the rest": 5}, "shares_of_the_highest_filled_state_percent": {"O 2p": 79, "Fe 3d": 18, "the rest": 3}, "shares_of_the_lowest_empty_state_percent": {"Fe 3d": 53, "O 2p": 20, "Y 4d": 19, "Ba 5d": 1, "the rest": 7}}, "structure": {"cell": {"a": 3.924, "c": 11.836}, "sites": [["Ba", "2g", 0, 0, 0.3375], ["Y", "1a", 0, 0, 0], ["Fe", "1d", 0.5, 0.5, 0.5], ["Fe", "2h", 0.5, 0.5, 0.1599], ["O", "2e", 0, 0.5, 0.5], ["O", "2h", 0.5, 0.5, 0.3155], ["O", "4i", 0, 0.5, 0.1173]], "relaxed_in": "r²SCAN+U (U = 2.5 eV on Fe)", "starting_structure": "a calculated one from the Materials Project"}, "ground_state": {"method": "r²SCAN+U", "program": "our DFT code", "energy_above_hull_meV_per_atom": 1, "magnetic_order": "antiferromagnetic"}, "notes_on_the_results": {"notes": ["The highest energy at which Ba 5p holds most of the states is −11.03 eV, and the next band begins 3.35 eV above that."]}, "run_times": {"this_property": ["Our DFT code, r²SCAN+U single point with density of states, 2 runs (28 atoms, 5×5×5 k-mesh, 10×10×10 k-mesh for the density of states, spin-polarised): 62 to 65 s each on 16 vCPUs (AMD EPYC).", "Of these, the runs added for the analysis of the shells used 17 vCPU-minutes.", "Of these, the runs added for the analysis of the band edges used 17 vCPU-minutes."]}}